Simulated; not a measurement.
{"formula": "LiAl(NH2)4", "space_group": "P2_1/c", "property": "spin–orbit splittings at the band edges", "method": {"name": "r²SCAN with spin–orbit coupling", "program": "dft", "known_error": "In our tests on 11 semiconductors with no atom heavier than tellurium, r²SCAN's split-off energies were typically 5% under the measured ones (in Carrier and Wei, arXiv:cond-mat/0403409), while its gaps are usually too narrow, and its spin splittings have had only one test against measurement (Sakano et al., arXiv:1205.3005)."}, "notes": ["The bands, and so the gap, were made self-consistent with spin–orbit coupling, with no atom moved.", "The crystal has an inversion, which with time reversal keeps every level twofold, so no band's spins are split.", "The remaining notes are on the crystal's structure and ground state.", "The gap in r²SCAN+rVV10 is typically 20 to 30% too narrow, by our tests."], "caution": "The crystal's structure or ground state is in some doubt; see the notes after the results.", "structure": {"cell": {"a": 7.173, "b": 7.07, "c": 11.601, "beta": 126.99}, "sites": [["Li", "4e", 0.1507, 0.0384, 0.3772], ["Al", "4e", 0.3631, 0.7373, 0.3569], ["N", "4e", 0.2063, 0.5404, 0.2252], ["N", "4e", 0.2578, 0.7409, 0.969], ["N", "4e", 0.2618, 0.5381, 0.75], ["N", "4e", 0.3113, 0.2382, 0.017], ["H", "4e", 0.1023, 0.6953, 0.4274], ["H", "4e", 0.1421, 0.5592, 0.6422], ["H", "4e", 0.2088, 0.5474, 0.1385], ["H", "4e", 0.2368, 0.2498, 0.5686], ["H", "4e", 0.2461, 0.115, 0.9605], ["H", "4e", 0.2525, 0.0942, 0.7633], ["H", "4e", 0.3657, 0.7203, 0.5742], ["H", "4e", 0.3913, 0.038, 0.2605]], "relaxed_in": "r²SCAN+rVV10", "starting_structure": "a calculated one from the Open Quantum Materials Database"}, "values": {"r²SCAN_gap_without_the_coupling_eV": 4.01, "r²SCAN_gap_with_the_coupling_eV": 4.01, "valence_top_at": "Γ", "conduction_bottom_at": "Γ", "valence_spin_splitting_meV": 0, "valence_spin_splitting_coefficient_α_eV_Å": 0, "conduction_spin_splitting_meV": 0, "conduction_spin_splitting_coefficient_α_eV_Å": 0}, "ground_state": {"method": "r²SCAN+rVV10", "program": "dft", "energy_above_hull_meV_per_atom": 0, "magnetic_order": "none"}, "notes_on_the_results": {"notes": ["Without the coupling, neither edge is a threefold level that lies clear of the other bands, so no split-off energy is given.", "The remaining notes are on the crystal's structure and ground state.", "Learned potentials relaxed some other structures of this formula and put them higher, and DFT didn't calculate them, so one may still be lower."]}, "run_times": {"this_property": ["r²SCAN single point, 2 runs (56 atoms): 7 s (96 k-points) and 12 s (24 k-points) on 16 vCPUs.", "r²SCAN single point with band energies, 2 runs (56 atoms, 24 k-points): 5 s (bands at 5 k-points) and 9 s (bands at 69 k-points) on 16 vCPUs (AMD EPYC).", "r²SCAN+SOC single point with band energies (56 atoms, 24 k-points, with a search for the band edges over many further k-points): 19 s on 16 vCPUs (Intel Xeon).", "Together these used 14 vCPU-minutes."]}}